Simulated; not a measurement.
{"formula": "GdYbRh2B2N2", "space_group": "P4mm", "property": "Mössbauer parameters", "of": {"nucleus": "155Gd"}, "method": {"name": "r²SCAN", "program": "dft", "known_error": "In our tests its isomer shifts missed 17 measured ones by 0.02 mm/s on average, of a range of 0.7."}, "notes": ["The parameters are for atoms at rest. Velocities are for the γ ray of 86.5 keV. The coupling is eQVzz, for the ground level's tabulated quadrupole moment Q of +1270 mb (Stone, IAEA, INDC(NDS)-0833, 2021).", "The isomer shift is against a source in SmPd₃, from the density at the nucleus by a straight line that is fitted to the measured shifts of 17 sites. Thirteen of those sites are in closely related silicides, and none is in an oxide. In our tests on three metals, Vzz was 0.4 to 1.6 times the measured one.", "Spin–orbit coupling is left out, which can move the gradients at and beside Gd and Yb. In our tests it moved some heavy elements' by next to nothing, and Bi's in Bi₂Se₃ by over half.", "The gradients are those of the magnetic state, whose order, uneven filling of the orbitals or slight distortion can give a site a gradient or an asymmetry that the structure's symmetry forbids.", "The remaining notes are on the crystal's structure and ground state.", "r²SCAN binds trivalent Yb too weakly, by about 0.6 eV for each Yb atom beyond its usual error, and divalent YbCl₂ by 0.4, in our tests against measurement. It also puts Yb's filled 4f levels too high, which narrows the gap of a compound of divalent Yb or closes it.", "r²SCAN can give a metal moments that are too large, or that the real one lacks, and can choose the wrong order."], "values": {"sites": {"Gd": {"isomer_shift_mm_per_s": 0.54, "quadrupole_coupling_mm_per_s": -8.46, "Vzz_1e21_V_per_m2": -19.2, "asymmetry": 0.0, "Vzz_axis": "along c (towards a neighbouring N)"}}}, "structure": {"cell": {"a": 3.714, "c": 7.406}, "sites": [["Gd", "1a", 0, 0, 0], ["Yb", "1b", 0.5, 0.5, 0.3282], ["Rh", "2c", 0.5, 0, 0.6641], ["B", "1a", 0, 0, 0.5078], ["B", "1b", 0.5, 0.5, 0.8205], ["N", "1a", 0, 0, 0.3129], ["N", "1b", 0.5, 0.5, 0.0178]], "relaxed_in": "r²SCAN", "starting_structure": "a calculated one from the Open Quantum Materials Database"}, "ground_state": {"method": "r²SCAN", "program": "dft", "energy_above_hull_meV_per_atom": 0, "magnetic_order": "antiferromagnetic"}, "notes_on_the_results": {"notes": ["No hyperfine field is given, since in our tests at Eu and Gd its contact part was 3 to 8 times the whole measured field.", "The remaining notes are on the crystal's structure and ground state.", "Spin–orbit coupling takes the ground state's density of states at the Fermi level from 0.67 to 0.81 per eV per atom."]}, "run_times": {"this_property": ["r²SCAN single point with electric field gradients, 2 runs (16 atoms, spin-polarised): 7.3 min (450 k-points) and 13 min (864 k-points) on 16 vCPUs (Intel Xeon)."]}}